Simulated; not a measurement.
{"material": "amorphous SiO₂/largely crystalline HfO₂ with an oxide layer of 75% P and 25% Ge", "family": "dipole layers between amorphous silica and largely crystalline hafnia", "design": {"dopant": "P", "codopant": "Ge", "share": 25}, "added_cations_1e14_per_cm2": {"Ge": 1.81, "P": 5.44}, "method": "Learned potentials made this structure. NEP89 quenched the two films, and PET-MAD relaxed them, and then, with every mass set to 25 u, melted the middle of the stack at 5000 K, held it at 3200 K for 4.5 ps, cooled it to 1400 K in 9 ps and then to 100 K, and relaxed it. r²SCAN at 500 eV (PAW, Γ point, dipole correction) then relaxed it for up to 12 steps, towards 0.12 eV/Å. Atoms tagged 0 stayed where the potentials put them, and those tagged 2 moved as one body. The undoped stacks' and crystalline oxides' values were calculated beforehand in the DFT code, with the same PAW files. A threshold shift is the vacuum step of a blank, which is the same stack with a layer of HfO₂, less this stack's. In trials with P alone, no chain of bonds joined the silica to the hafnia in 3 of 16 cells. The shift of such a cell is that of two separate faces with the oxide between them, and not of a bonded gate stack.", "check_against_measurements": "This method missed its check: for six elements, differences between mean shifts were 0.32 V off, where 0.25 was allowed and predicting no change gives 0.44. That supports a large change's direction, and not its size. The other quantities are unchecked. No measured shift was compared for Ge. No measured shift was compared for P.", "limits": "There is no silicon channel, gate metal or fixed charge, and the layer was put at the interface by hand. The potentials have no explicit long-range electrostatics. PET-MAD's energies favour large dipoles more than r²SCAN's do, so it probably exaggerates differences between layers. The slab's free faces can set its gap. The melt's height is fixed by an assumed volume for each oxide, which the added thickness mostly repeats.", "note": "This is one small glass. Its step scatters from glass to glass by 0.6 to 1.2 V, depending on the layer, so only the mean of many is a prediction. A state's shares are as the DFT code divides it among the atoms, and another division would give other shares.", "zero_of_the_shifts": "The blank only adds HfO₂ to HfO₂, which should shift nothing, yet its vacuum step lies 0.26 ± 0.05 V from that of the stack with no layer, for an unknown cause. So the zero of these shifts is unsure by about that much, and those from the blank were mostly more negative than the measured ones. This layer's mean shift is negative from the blank and positive from the stack with no layer, so the calculation doesn't show which way it moves a threshold.", "threshold_shift_of_all_cells_V": {"mean": -0.185, "standard_error": 0.107, "cells": 119, "mean_from_the_stack_with_no_layer": 0.08}, "r2SCAN": {"vacuum_step_hafnia_less_silica_eV": -2.294, "slab_gap_eV": 3.398, "highest_filled_state_shares": {"Si": 0.0, "O": 0.93, "Hf": 0.01, "P": 0.05, "Ge": 0.0}, "lowest_empty_state_shares": {"Si": 0.0, "O": 0.39, "Hf": 0.6, "P": 0.0, "Ge": 0.0}, "threshold_shift_V": 1.046, "largest_force_left_eV_per_angstrom": 0.477, "dopants": {"Ge": {"effective_coordination_number": 3.94, "oxygen_bond_angstrom": 1.736, "share_of_its_oxygens_on_Si": 0.25, "share_of_its_oxygens_on_Hf": 0.38}, "P": {"effective_coordination_number": 3.88, "oxygen_bond_angstrom": 1.538, "share_of_its_oxygens_on_Si": 0.0, "share_of_its_oxygens_on_Hf": 0.7}}, "Si_O_Si_bridges": 47, "oxygens_on_one_Si": 2, "O_O_bonds": 0}, "structure_from_the_learned_potentials": {"cell_angstrom": [10.5, 10.5, 30.0], "elements": "Si O O O O O O Si O Si O O Si O Si Si O O O O O O O Si O Si Si Si O Si O O Si O Si O O O Si Si O O O O O O Si Si O O O O O O Si Si O O O O O Si Si O O O O Si O Si O Si Hf O O Hf O O Hf Hf Hf O O Hf O O Hf O O O O O O Hf Hf O O Hf O O O O O O O O Hf O O Hf O O Hf Hf O O Hf O O O O O O Hf O Hf O O O Hf O O O Hf Hf Hf Hf O O O O O Hf Hf O P O P O O O O Ge O O O O Ge O O O O O O O P P O P O P", "tags": "111010101010111010011001010101100011111010010110000111001101001101000001211112221112221121212212111211121112221221221211222121111212212121212222111111111111111111111111111", "positions_angstrom": [[7.396, 4.217, 11.91], [3.207, 9.813, 10.988], [0.919, 5.661, 12.941], [4.388, 4.452, 6.082], [2.176, 7.297, 11.337], [7.135, 4.186, 6.014], [2.116, 1.352, 11.94], [8.097, 5.47, 6.39], [7.0, 2.67, 12.166], [2.338, 1.19, 5.826], [6.44, 1.381, 9.837], [5.652, 2.505, 7.459], [5.816, 7.534, 9.597], [7.22, 6.719, 9.706], [9.988, 5.625, 12.104], [0.326, 8.301, 8.451], [8.307, 9.253, 11.582], [5.387, 7.601, 8.059], [7.51, 8.94, 6.992], [6.372, 0.085, 12.282], [3.779, 6.074, 12.844], [2.685, 3.723, 7.794], [7.8, 0.941, 7.583], [0.892, 3.835, 10.706], [9.202, 10.196, 5.437], [6.176, 1.472, 11.467], [0.176, 9.542, 5.768], [2.335, 5.883, 12.098], [9.549, 5.746, 5.689], [3.334, 0.949, 11.02], [9.515, 7.131, 11.973], [5.148, 8.707, 5.797], [6.307, 1.23, 8.231], [0.181, 9.492, 7.383], [1.956, 8.787, 10.785], [6.186, 5.211, 12.312], [9.643, 8.243, 9.535], [4.795, 6.71, 10.552], [7.353, 5.232, 9.095], [5.132, 10.328, 6.054], [8.736, 4.752, 12.683], [1.743, 5.409, 5.854], [5.978, 4.854, 8.295], [2.327, 4.536, 11.13], [0.517, 6.892, 7.661], [3.287, 1.596, 9.533], [5.2, 6.475, 12.128], [0.481, 6.482, 6.087], [0.49, 7.967, 5.301], [2.345, 2.781, 5.368], [3.814, 0.568, 5.508], [6.087, 8.989, 10.228], [1.728, 8.642, 9.195], [10.362, 5.084, 10.588], [2.765, 4.144, 6.224], [6.256, 7.944, 6.729], [7.654, 4.228, 10.298], [6.026, 7.851, 12.564], [8.501, 5.274, 7.965], [4.595, 1.682, 11.674], [6.557, 0.323, 5.391], [7.849, 10.387, 6.322], [6.706, 9.114, 11.739], [0.54, 9.293, 11.45], [1.267, 0.123, 5.196], [1.007, 2.838, 9.452], [5.297, 0.058, 7.679], [2.272, 2.344, 8.539], [1.971, 1.234, 7.409], [5.749, 4.013, 6.905], [7.004, 6.656, 6.11], [9.639, 8.5, 11.153], [9.987, 2.196, 24.368], [4.674, 9.486, 19.567], [6.94, 3.81, 21.238], [1.013, 5.865, 20.601], [9.912, 0.423, 20.618], [3.589, 3.945, 24.795], [2.146, 7.443, 23.273], [4.737, 5.693, 24.361], [1.044, 2.082, 20.568], [7.43, 7.413, 21.037], [2.111, 7.526, 21.141], [9.985, 5.695, 24.377], [5.987, 5.694, 22.776], [6.029, 0.443, 24.743], [0.615, 9.308, 20.645], [7.114, 0.396, 21.197], [8.837, 7.446, 24.804], [10.171, 7.482, 20.243], [8.84, 0.452, 24.803], [1.912, 0.355, 21.203], [8.838, 3.944, 24.799], [4.736, 9.191, 24.367], [3.622, 7.785, 19.444], [0.736, 9.188, 22.792], [0.953, 1.745, 18.695], [2.753, 1.544, 17.885], [4.626, 7.171, 17.718], [0.78, 3.947, 24.742], [4.64, 4.513, 20.407], [0.0, 3.486, 15.632], [8.668, 5.327, 19.873], [3.264, 9.192, 22.979], [6.275, 1.934, 19.448], [7.068, 7.947, 17.209], [8.768, 2.512, 16.077], [8.516, 2.196, 22.98], [0.78, 0.445, 24.742], [7.402, 7.445, 23.27], [7.637, 1.384, 17.467], [3.588, 7.443, 24.794], [9.988, 9.195, 24.379], [6.304, 5.597, 20.669], [8.515, 9.197, 22.992], [3.261, 5.694, 22.978], [8.23, 0.837, 19.592], [0.743, 2.194, 22.786], [1.672, 3.987, 21.13], [6.694, 6.143, 18.675], [0.735, 5.698, 22.79], [3.267, 2.192, 22.985], [6.03, 3.95, 24.742], [5.065, 2.703, 20.846], [3.589, 0.441, 24.798], [6.201, 9.071, 20.686], [8.694, 3.847, 17.764], [1.888, 10.422, 16.976], [6.147, 5.823, 16.208], [7.403, 0.446, 23.275], [7.772, 9.389, 19.305], [8.514, 5.696, 22.989], [6.028, 7.44, 24.738], [8.521, 7.45, 18.903], [7.4, 3.947, 23.27], [0.941, 6.135, 17.315], [4.736, 2.194, 24.374], [9.597, 6.666, 17.482], [5.99, 2.2, 22.791], [2.154, 6.294, 18.922], [0.779, 7.446, 24.751], [5.99, 9.19, 22.785], [2.151, 3.943, 23.269], [2.152, 0.442, 23.271], [1.971, 3.168, 14.133], [5.845, 4.252, 15.895], [4.622, 1.084, 17.19], [1.182, 9.298, 17.704], [3.398, 2.084, 19.761], [2.318, 2.986, 16.594], [9.285, 9.411, 14.513], [10.286, 9.41, 18.316], [5.977, 1.952, 17.709], [4.953, 7.247, 20.749], [9.911, 0.809, 16.189], [9.387, 2.868, 19.97], [1.732, 5.198, 15.72], [1.065, 2.057, 13.058], [2.019, 9.148, 19.065], [7.178, 3.654, 15.42], [8.562, 1.448, 14.348], [0.42, 0.709, 13.902], [0.165, 3.038, 11.962], [4.678, 4.111, 15.04], [0.282, 4.68, 18.886], [9.595, 0.321, 14.735], [9.306, 4.153, 19.099], [1.415, 8.026, 16.879], [1.514, 3.695, 15.513], [5.674, 3.679, 17.372], [6.083, 6.834, 17.4]]}, "structure_after_r2SCAN": {"cell_angstrom": [10.5, 10.5, 30.0], "elements": "Si O O O O O O Si O Si O O Si O Si Si O O O O O O O Si O Si Si Si O Si O O Si O Si O O O Si Si O O O O O O Si Si O O O O O O Si Si O O O O O Si Si O O O O Si O Si O Si Hf O O Hf O O Hf Hf Hf O O Hf O O Hf O O O O O O Hf Hf O O Hf O O O O O O O O Hf O O Hf O O Hf Hf O O Hf O O O O O O Hf O Hf O O O Hf O O O Hf Hf Hf Hf O O O O O Hf Hf O P O P O O O O Ge O O O O Ge O O O O O O O P P O P O P", "tags": "111010101010111010011001010101100011111010010110000111001101001101000001211112221112221121212212111211121112221221221211222121111212212121212222111111111111111111111111111", "positions_angstrom": [[7.393, 4.209, 11.903], [3.107, 9.849, 11.103], [0.907, 5.617, 12.951], [4.388, 4.452, 6.082], [2.148, 7.286, 11.365], [7.135, 4.186, 6.014], [2.221, 1.35, 12.368], [8.097, 5.47, 6.39], [6.995, 2.664, 12.156], [2.338, 1.19, 5.826], [6.422, 1.385, 9.837], [5.652, 2.505, 7.459], [5.794, 7.521, 9.598], [7.207, 6.722, 9.711], [9.976, 5.611, 12.116], [0.326, 8.301, 8.451], [8.256, 9.217, 11.559], [5.387, 7.601, 8.059], [7.51, 8.94, 6.992], [6.347, 0.087, 12.263], [3.761, 6.027, 12.836], [2.685, 3.723, 7.794], [7.8, 0.941, 7.583], [0.851, 3.823, 10.652], [9.202, 10.196, 5.437], [6.145, 1.477, 11.458], [0.176, 9.542, 5.768], [2.313, 5.853, 12.093], [9.549, 5.746, 5.689], [3.247, 0.979, 11.188], [9.497, 7.117, 11.99], [5.148, 8.707, 5.797], [6.307, 1.23, 8.231], [0.181, 9.492, 7.383], [1.911, 8.781, 10.823], [6.19, 5.208, 12.316], [9.632, 8.221, 9.527], [4.78, 6.677, 10.546], [7.352, 5.237, 9.091], [5.132, 10.328, 6.054], [8.741, 4.71, 12.696], [1.743, 5.409, 5.854], [5.978, 4.854, 8.295], [2.284, 4.508, 11.12], [0.517, 6.892, 7.661], [3.108, 1.607, 9.692], [5.178, 6.452, 12.122], [0.481, 6.482, 6.087], [0.49, 7.967, 5.301], [2.345, 2.781, 5.368], [3.814, 0.568, 5.508], [6.025, 8.979, 10.236], [1.71, 8.648, 9.228], [10.336, 5.086, 10.598], [2.765, 4.144, 6.224], [6.256, 7.944, 6.729], [7.657, 4.238, 10.299], [5.971, 7.844, 12.565], [8.501, 5.274, 7.965], [4.576, 1.708, 11.687], [6.557, 0.323, 5.391], [7.849, 10.387, 6.322], [6.658, 9.104, 11.739], [0.483, 9.279, 11.462], [1.267, 0.123, 5.196], [0.952, 2.889, 9.356], [5.297, 0.058, 7.679], [2.272, 2.344, 8.539], [1.971, 1.234, 7.409], [5.749, 4.013, 6.905], [7.004, 6.656, 6.11], [9.594, 8.473, 11.14], [9.24, 1.676, 24.646], [3.939, 8.9, 19.829], [6.275, 3.322, 21.487], [0.131, 5.33, 20.859], [9.22, -0.093, 20.905], [2.842, 3.424, 25.072], [1.399, 6.923, 23.55], [3.99, 5.173, 24.638], [0.381, 1.574, 20.812], [6.673, 6.864, 21.293], [1.346, 6.967, 21.43], [9.238, 5.175, 24.654], [5.24, 5.174, 23.053], [5.282, -0.078, 25.02], [-0.065, 8.814, 20.923], [6.317, -0.065, 21.436], [8.09, 6.926, 25.081], [9.413, 7.092, 20.593], [8.093, -0.068, 25.08], [1.237, -0.148, 21.48], [8.091, 3.424, 25.076], [3.988, 8.67, 24.644], [2.848, 7.198, 19.774], [-0.011, 8.668, 23.069], [0.418, 1.218, 18.935], [2.208, 0.929, 18.108], [3.944, 6.42, 18.188], [0.033, 3.426, 25.018], [3.905, 3.881, 20.666], [-0.398, 3.5, 16.397], [8.374, 4.799, 20.34], [2.517, 8.672, 23.256], [5.737, 1.482, 19.565], [6.29, 7.394, 17.703], [8.37, 2.229, 16.402], [7.769, 1.676, 23.256], [0.033, -0.075, 25.019], [6.655, 6.925, 23.547], [7.191, 0.9, 17.61], [2.841, 6.923, 25.071], [9.24, 8.674, 24.656], [5.448, 5.058, 20.977], [7.768, 8.677, 23.269], [2.514, 5.173, 23.255], [7.566, 0.299, 19.848], [-0.004, 1.674, 23.063], [0.938, 3.482, 21.416], [6.104, 5.419, 19.006], [-0.012, 5.178, 23.067], [2.52, 1.672, 23.262], [5.282, 3.43, 25.019], [4.493, 2.078, 21.033], [2.842, -0.079, 25.075], [5.468, 8.552, 20.95], [7.956, 3.384, 18.185], [1.32, 9.807, 17.244], [5.468, 5.341, 16.508], [6.656, -0.074, 23.552], [7.095, 8.872, 19.632], [7.767, 5.176, 23.266], [5.281, 6.92, 25.015], [7.819, 6.899, 19.262], [6.653, 3.426, 23.547], [0.237, 5.503, 17.558], [3.988, 1.673, 24.651], [8.91, 6.095, 17.887], [5.242, 1.68, 23.068], [1.332, 5.791, 19.219], [0.032, 6.925, 25.028], [5.243, 8.669, 23.062], [1.404, 3.423, 23.546], [1.405, -0.078, 23.548], [1.119, 3.003, 14.396], [5.392, 3.784, 16.003], [4.106, 0.48, 17.451], [0.507, 8.738, 17.952], [2.873, 1.454, 19.986], [1.869, 2.33, 16.713], [8.786, 9.381, 14.572], [9.615, 8.99, 18.522], [5.484, 1.398, 17.809], [4.183, 6.721, 21.101], [9.722, 0.737, 16.113], [8.791, 2.28, 20.263], [1.599, 4.76, 16.174], [0.772, 1.907, 13.032], [1.305, 8.579, 19.341], [6.845, 3.409, 15.685], [8.148, 1.422, 14.525], [-0.126, 0.582, 13.651], [0.113, 2.907, 11.814], [4.362, 3.613, 14.992], [-0.272, 3.991, 19.105], [9.2, 0.271, 14.69], [8.747, 3.593, 19.436], [0.668, 7.447, 17.156], [1.099, 3.35, 15.886], [5.09, 3.074, 17.398], [5.403, 6.188, 17.805]]}, "run_times": ["melt and quench of 2 cells with the learned potential PET-MAD, 64 runs (171 atoms): 2,592 to 8,457 s each on 4 vCPUs (AMD EPYC, Intel Xeon).", "r²SCAN relaxation, 127 runs (171 atoms): 116 to 1,870 s each on 16 vCPUs (AMD EPYC, Intel Xeon).", "HSE06 single point, 4 runs (171 atoms): 499 to 594 s each on 16 vCPUs (AMD EPYC)."]}